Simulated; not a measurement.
{"formula": "Rh2S3", "space_group": "Pbcn", "property": "the gap in a hybrid whose share of exact exchange follows the crystal's screening", "method": {"name": "a dielectric-dependent hybrid, starting from the crystal as relaxed in r²SCAN", "program": "dft", "run_in": "DD-r²SCANH with spin–orbit coupling", "in_general": "DD-r²SCANH is r²SCAN with a share 1/ε∞ of exact exchange at every range. Elements beyond Ni bring spin–orbit coupling, except beside some lanthanides. Zero-point motion, narrowing wide gaps by up to 1 eV, is omitted. Allowing for both, over 39 solids (Riemelmoser et al., 2026, Nat. Commun. 17, 8323) its mean error was 0.1 eV for gaps under 4.5 eV and 0.4 above. HSE06 rivals it only below 2 eV. The DFT code gives the permittivity and the levels, and our own scripts find the band edges among them.", "caveats": ["This hybrid has no fitted number, but its authors chose r²SCAN as its base by agreement with measured band gaps, and this crystal may have been among those compared."]}, "notes": ["The DFT code calculated the crystal as relaxed in r²SCAN, with no atom moved, in the dielectric-dependent hybrid DD-r²SCANH, which here is r²SCAN with 4.9% exact exchange at every range."], "structure": {"cell": {"a": 8.513, "b": 6.005, "c": 6.163}, "sites": [["Rh", "8d", 0.1064, 0.2487, 0.0327], ["S", "4c", 0, 0.548, 0.25], ["S", "8d", 0.1515, 0.1092, 0.3935]], "relaxed_in": "r²SCAN", "starting_structure": "a measured one from the Crystallography Open Database"}, "values": {"band_gap_by_DD-r²SCANH_in_eV": 0.73, "excess_of_the_least_direct_gap_over_the_band_gap_by_DD-r²SCANH_in_eV": 0, "electronic_permittivity_by_r²SCAN": 20.57}, "notes_on_the_results": {"notes": ["That share is the inverse of the electronic permittivity, which by perturbation theory in r²SCAN is 20.6, the mean of the principal values 19.5, 20.7 and 21.5.", "Band gap in DD-r²SCANH, with spin–orbit coupling: 0.73 eV, direct, at Γ. Without the coupling the band gap is 0.74 eV. The change that the coupling makes was found on a coarser k-mesh."]}, "run_times": {"this_calculation": ["r²SCAN DFPT permittivity and Born charges with their ground state (20 atoms, 108 k-points, 384-point k-mesh for the field's response in a reduced basis): 12 min on 16 vCPUs (Intel Xeon).", "r²SCAN-based global hybrid single point, 4 runs (20 atoms): from 23 s (3×3×3 k-mesh) to 2.9 min (64 k-points) on 16 vCPUs, summing to 5.7 min.", "r²SCAN-based global hybrid single point with band energies, 2 runs (20 atoms): 1.8 min (3×3×3 k-mesh, bands at 5 k-points) and 2.0 min (64 k-points, bands at 1 k-point) on 16 vCPUs.", "r²SCAN+SOC single point with band energies (20 atoms, 36 k-points, with a search for the band edges over many further k-points): 14 min on 16 vCPUs (Intel Xeon).", "r²SCAN-based global hybrid+SOC single point (20 atoms, 3×3×3 k-mesh): 5.5 min on 16 vCPUs (AMD EPYC).", "r²SCAN-based global hybrid+SOC single point with band energies (20 atoms, 3×3×3 k-mesh, bands at 1 k-point): 4.7 min on 16 vCPUs (AMD EPYC).", "Together these used 12 vCPU-hours."]}}